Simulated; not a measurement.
{"formula": "TlTi2F7", "space_group": "Cmmm", "property": "effective masses", "method": {"name": "r²SCAN+U without spin–orbit coupling or phonons, as the bare bands' conductivity masses, averaged over each edge's carriers at 300 K", "program": "The DFT code and BoltzTraP2 26.3.1"}, "notes": ["A carrier's mass is the harmonic mean over directions.", "The distance to the next band is the least at one k-point, among the states within 0.1 eV of the edge.", "The moments are held in their order, which a real crystal may have lost at 300 K. Another order, even of nearly the same energy, can halve or double a heavy mass.", "Values are capped at 50 mₑ. A heavier mass is only rough, and the interpolation's noise can make it far too light.", "These masses can depend strongly on the U, and with the same U two codes differed by a quarter in one of our tests. Real carriers in such a crystal may hop as small polarons, which are left out.", "The remaining notes are on the crystal's structure and ground state.", "In our tests on five chlorides and bromides, the gap in r²SCAN with a U was up to 1.5 eV too narrow. We have tested no fluoride, whose gap may be several eV too narrow.", "r²SCAN+U can choose the wrong magnetic order, or give one to a crystal that really has none.", "A U can give moments to a compound with one d electron that really has none, as it does the metal SrVO₃, and VO₂, whose ions really pair."], "caution": "Some of these results are doubtful; see the notes after them.", "values": {"electron_mass_mₑ": 6.3, "electron_masses_by_direction_mₑ": {"along c": 2.4, "along a": 19, "along b": "over 50"}, "electron_density_of_states_mass_mₑ": 13, "effective_density_of_conduction_states_at_300_K_per_cm3": 1.2e+21, "distance_to_the_next_conduction_band_of_its_spin_eV": 0.01, "hole_mass_mₑ": 24, "hole_masses_by_direction_mₑ": {"along c": 11, "along b": 34, "along a": "over 50"}, "hole_density_of_states_mass_mₑ": 22, "effective_density_of_valence_states_at_300_K_per_cm3": 2.5e+21, "distance_to_the_next_valence_band_of_its_spin_eV": 0.0}, "structure": {"cell": {"a": 6.331, "b": 10.829, "c": 4.022}, "sites": [["Tl", "2a", 0, 0, 0], ["Ti", "4j", 0, 0.3115, 0.5], ["F", "2c", 0.5, 0, 0.5], ["F", "4i", 0, 0.3052, 0], ["F", "8q", 0.1931, 0.1491, 0.5]], "relaxed_in": "r²SCAN+U (U = 1.4 eV on Ti)", "starting_structure": "a calculated one from the Alexandria database"}, "ground_state": {"method": "r²SCAN+U", "program": "dft", "energy_above_hull_meV_per_atom": 16, "magnetic_order": "antiferromagnetic"}, "notes_on_the_results": {"notes": ["Electrons: 2.39 mₑ along c, 18.7 along a and 310 along b, with a harmonic mean of 6.31. Their density-of-states mass, with all bands and valleys, is 13.0 mₑ. At the edge's own wavevector, the next band of its spin lies 0.20 eV higher. Among the states within 0.1 eV of the edge, that vertical distance falls to about 0.01 eV.", "Holes: 11.4 mₑ along c, 34.4 along b and 120 along a, with a harmonic mean of 24.1. Their density-of-states mass, with all bands and valleys, is 21.5 mₑ. At the edge's own wavevector, the next band of its spin lies 0.18 eV lower. Among the states within 0.1 eV of the edge, that vertical distance falls to zero.", "The magnetic cell is twice as large as the crystal's primitive cell. That folds the bands, so the next band can be the same one, brought from another wavevector."], "on_the_method": {"known_error": "We have no test on magnets or on bands as narrow as its electrons' and holes', whose masses depend strongly on the functional and the U, and whose real carriers often hop as small polarons."}}, "run_times": {"this_property": ["r²SCAN+U single point with band energies, 6 runs (20 atoms, 144 k-points, spin-polarised): from 10 s (bands at 2 k-points) to 61 s (bands at 244 k-points) on 16 vCPUs, summing to 3.0 min.", "BoltzTraP2, band interpolation and Boltzmann transport (20 atoms, 12 bands, 426 irreducible k-points): 6 s on 4 vCPUs (Intel Xeon).", "Together these used 49 vCPU-minutes."]}}